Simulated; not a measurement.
{"formula": "Tl2NiAsF6", "space_group": "P-1", "property": "relaxed structure and formation energy", "method": {"name": "r²SCAN+U (U = 2.4 eV on Ni)", "program": "our DFT code", "known_error": "On oxides and halides with a U in our tests, it missed measured formation enthalpies by 0.03 eV per atom and volumes by 1% on average. Its competing phases and elements may have used any of our builds. Put on one zero, their energies agreed within 0.13 meV per atom in nine of ten, but about one magnetic run in fifty ended in another state."}, "notes": ["The values with spin–orbit coupling rest on a further run, with no atom moved and the spins started along c. All the others leave it out. In our tests on six compounds, our DFT code and VASP differed by 0.01 eV per atom on average in the coupling's effect on the formation energy.", "The hull is built from a list of measured and predicted phases of these elements, in the same method. Most of those were relaxed by a learned potential and then loosely by DFT, which in a few left the potential's cell as it was.", "The energies of the metals with a U, and of O₂, F₂ and Cl₂, each have a shift that is fitted to measured formation enthalpies.", "In our tests on fluorides of Cr and Co, the method favoured the metal's higher valence by about 0.2 eV per metal atom, which bears on the energy above the hull.", "A label such as F1 counts that element's sites, in the structure's order.", "The formation energy is relative to hcp Tl, Ni's fitted energy, black As (not its usual form) and F₂'s fitted energy.", "Our list of phases has no other structure of this formula, so none was compared.", "Its gap is called direct or indirect in the zone of the magnetic cell, which is twice as large as the crystal's primitive cell and folds its bands.", "In our tests on five chlorides and bromides, the gap in r²SCAN with a U was up to 1.5 eV too narrow. We have tested no fluoride, whose gap may be several eV too narrow.", "r²SCAN+U can choose the wrong magnetic order, or give one to a crystal that really has none."], "values": {"formation_energy_eV_per_atom": -1.919, "energy_above_hull_meV_per_atom": 171, "band_gap_eV": 1.23, "gap_is_direct": false, "least_direct_gap_eV": 1.47, "density_g_per_cm3": 6.65, "volume_Å3_per_atom": 16.39, "magnetic_order": "antiferromagnetic", "kind_of_order_is_decided_in_this_method": true, "net_moment_μB_per_formula_unit": 0.0, "formation_energy_with_spin_orbit_eV_per_atom": -1.881, "band_gap_with_spin_orbit_eV": 1.21, "dimensions_of_bonding": 3, "is_polar": false, "nearest_neighbours_Å": {"Ni–F": 1.97, "As–F": 2.03, "Tl–F": 2.61}, "neighbours": {"Tl": "9 F at 2.61 to 3.35 Å and 1 As at 3.44 Å [1 more As at 3.88 Å]", "Ni": "6 F (2 at 1.97, 2 at 2.03 and 2 at 2.05 Å) [NiF₆ octahedron, angles 86 to 94°]", "As": "4 F at 2.03 Å and 2 Tl at 3.44 Å", "F1": "1 As at 2.03 Å, 1 Ni at 2.03 Å (As–F–Ni 144°) and 2 Tl at 2.95 and 3.00 Å", "F2": "1 Ni at 1.97 Å and 3 Tl (1 at 2.61, 1 at 2.69 and 1 at 2.97 Å)", "F3": "1 As at 2.03 Å, 1 Ni at 2.05 Å (As–F–Ni 137°) and 1 Tl at 2.78 Å"}, "shortest_distances_of_other_pairs_Å": {"Tl–Ni": 3.61, "Tl–Tl": 3.73}, "lowest_mixture_of_other_formulas": [{"formula": "TlAsF4", "space_group": "P2_1/c", "share_of_atoms": 0.4, "formation_energy_eV_per_atom": -2.185, "structure_is_by_analogy": true}, {"formula": "TlNiF3", "space_group": "Pm-3m", "share_of_atoms": 0.333, "formation_energy_eV_per_atom": -2.176, "structure_is_from": "the Materials Project"}, {"formula": "Tl2NiF4", "space_group": "I4/mmm", "share_of_atoms": 0.233, "formation_energy_eV_per_atom": -2.107, "structure_is_from": "the Materials Project"}, {"formula": "As", "share_of_atoms": 0.033}], "energy_above_that_mixture_meV_per_atom": 171}, "structure": {"cell": {"a": 5.177, "b": 5.636, "c": 6.231, "alpha": 69.73, "beta": 75.41, "gamma": 91.15}, "sites": [["Tl", "2i", 0.2389, 0.7377, 0.5215], ["Ni", "1a", 0, 0, 0], ["As", "1e", 0.5, 0.5, 0], ["F", "2i", 0.1697, 0.6707, 0.0892], ["F", "2i", 0.23, 0.1196, 0.6688], ["F", "2i", 0.2636, 0.1639, 0.1182]], "relaxed_in": "r²SCAN+U (U = 2.4 eV on Ni)", "before_relaxation": {"source": "a calculated one from the Alexandria database", "space_group": "P-1", "cell": {"a": 5.462, "b": 5.748, "c": 6.337, "alpha": 66.55, "beta": 71.28, "gamma": 89.77}, "sites": [["Tl", "2i", 0.2477, 0.7415, 0.5157], ["Ni", "1a", 0, 0, 0], ["As", "1e", 0.5, 0.5, 0], ["F", "2i", 0.1748, 0.6707, 0.0893], ["F", "2i", 0.223, 0.1293, 0.6498], ["F", "2i", 0.2647, 0.1753, 0.0856]]}}, "notes_on_the_results": {"notes": ["DFT reaches this structure both by itself and after a learned potential has taken the relaxation's first steps. No distortion of lower symmetry was looked for, except any that an order of spins or orbitals brings, so the crystal may be unstable against one.", "Through its 9 F, Tl shares faces with 2 Tl and 2 Ni, edges with 3 Tl, 1 Ni and 1 As, and corners with 6 Tl, 1 Ni and 3 As. Through its 6 F, Ni shares faces with 4 Tl, edges with 2 Tl, and corners with 2 Tl and 4 As. Through its 4 F, As shares edges with 2 Tl, and corners with 6 Tl and 4 Ni.", "Occupations of the d shells' natural orbitals, out of 1 for each spin, with U = 2.4 eV on Ni: Ni, majority 1.00 × 3, 0.99 × 2 and minority 1.00 × 3, 0.12, 0.09."]}, "run_times": {"relaxation_and_ground_state": ["The learned potential PET-OMat, first guess at the structure, which DFT may not use (10 atoms): 8 s on 4 vCPUs (Intel Xeon).", "Our DFT code, r²SCAN+U single point, 6 runs (10 atoms): from 7 s (60 k-points, light settings) to 31 s (64 k-points, spin-polarised) on 4 vCPUs, summing to 2.1 min.", "Our DFT code, r²SCAN+U single point, 7 runs (20 atoms, spin-polarised, light settings): from 3 s (30 k-points) to 14 s (32 k-points) on 16 vCPUs, summing to 62 s.", "Our DFT code, r²SCAN+U relaxation, 5 runs (spin-polarised): from 11 s (10 atoms, 36 k-points, 6 steps) to 82 s (20 atoms, 140 k-points, 6 steps) on 16 vCPUs, summing to 2.6 min.", "Our DFT code, r²SCAN+U single point with band energies, 4 runs (20 atoms, spin-polarised): from 14 s (24 k-points, bands at 15 k-points) to 47 s (140 k-points, bands at 59 k-points) on 16 vCPUs (Intel Xeon), summing to 2.2 min.", "Our DFT code, r²SCAN+U+SOC single point with band energies (20 atoms, 24 k-points, bands at 15 k-points): 42 s on 16 vCPUs (Intel Xeon).", "Together these used 1.9 vCPU-hours."]}}